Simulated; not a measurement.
{"formula": "Ca2Pt3AuSn4", "space_group": "P-4m2", "property": "optical response and colour of a metal", "method": {"name": "r²SCAN", "program": "dft", "known_error": "In our tests on 21 metals, its reflectance near 633 nm missed the measured one by 4 percentage points in the median, but by 19 to 28 in copper, TiN and AuAl₂, and in an earlier test by 38 in VN."}, "notes": ["The spectrum is that of independent particles, without local fields or spin–orbit coupling. The free electrons' damping isn't calculated, but taken as 0.1 eV. The transitions between bands are smeared by 0.1 eV, and their lifetimes, which would smooth peaks and dips, are left out.", "A reflectance is a flat surface's at normal incidence, and the colour is that of its mirror reflection in daylight. They and ε are means over polarisations. The film is free-standing and has that mean ε, and the sunlight is AM1.5G. The sphere is far smaller than the wavelength, and a value for a range is a mean over photon energy.", "The lowest plasmon is taken as the first energy at which ε₁ rises through zero with an ε₂ under 2, or under 5 if that zero is sharp. The strongest peak of energy loss can lie far higher. Over 8 eV ε₁ often grazes zero, so the plasmon can be many eV wide, and another zero could have counted. Its energy hasn't been tested against measurement."], "values": {"unscreened_plasma_energy_of_free_electrons_eV": 4.84, "least_unscreened_plasma_energy_over_polarisations_eV": 3.03, "polarisation_of_plasmon_and_onset": "across c", "lowest_plasmon_eV": 12.24, "interband_onset_eV": null, "reflectance_percent": {"450 nm": 49, "550 nm": 63, "633 nm": 64, "650 nm": 64}, "permittivity_at_633_nm": {"ε1": -8.9, "ε2": 15}, "interband_ε2": {"0.5 eV": 73, "0.75 eV": 50, "1 eV": 29, "1.25 eV": 22, "1.5 eV": 18, "2 eV": 14, "3 eV": 5.8, "5 eV": 6.9}, "plasmonic_quality_−ε1/ε2_at_633_nm": 0.58, "colour_CIELAB": {"L*": 83, "a*": -4, "b*": 12, "C*": 13}, "sunlight_absorbed_by_an_opaque_piece_percent": 35, "daylight_through_a_10_nm_film_percent": 34, "width_of_hyperbolic_range_eV": 0.0, "absorption_of_a_small_sphere_in_water_um2_per_um3": {"400 to 700 nm": 28, "700 to 1350 nm": 5.6}, "mean_interband_ε2_from_800_to_2500_nm": 35}, "structure": {"cell": {"a": 4.603, "c": 10.74}, "sites": [["Ca", "2g", 0, 0.5, 0.243], ["Pt", "1a", 0, 0, 0], ["Pt", "2g", 0, 0.5, 0.6267], ["Au", "1b", 0.5, 0.5, 0], ["Sn", "1c", 0.5, 0.5, 0.5], ["Sn", "1d", 0, 0, 0.5], ["Sn", "2g", 0, 0.5, 0.8686]], "relaxed_in": "r²SCAN", "starting_structure": "a calculated one from the Alexandria database"}, "ground_state": {"method": "r²SCAN", "program": "dft", "energy_above_hull_meV_per_atom": 60, "magnetic_order": "none"}, "notes_on_the_results": {"notes": ["The free electrons' plasma energy is 4.84 eV (5.5 across c and 3.0 along c). The plasmon is given for light polarised across c, where the crystal conducts best. That polarisation's ε₁ first rises through zero at 3.45 eV, but with an ε₂ of 6.1 that is too damped to count as a plasmon. The lowest zero that is sharp, or has little loss, is the plasmon at 12.24 eV. By axis, the lowest plasmons are: none under 8 eV (a zero at 3.45 eV is too damped) across c and 2.89 eV (a zero at 0.17 eV is too damped) along c.", "Up to 8 eV, the mean ε₂ of the transitions between bands has a local peak of 7.5 at 3.7 eV. For light polarised across c, the ε₂ of the transitions between bands is already over 1 at 0.3 eV, the lowest energy that is looked at, so no onset is given. A clear window, in which it stays under 1 just above the plasmon, is looked for only where the plasmon lies under 5 eV.", "At 633 nm, depending on the polarisation, it reflects 61% across c and 71% along c, a contrast of 10 points.", "The absorption of a small sphere of it in water has no strong, clear peak between 0.5 and 5 eV, but rises to 63 μm² per μm³ by 5 eV. The sphere's plasmon needs ε₁ near −3.5 and a small ε₂.", "From 3.95 eV to 4.87 eV, ε₁ is negative for one polarisation and positive for another, and that is the widest of several such stretches. But to count as hyperbolic it has to be larger in size than ε₂ in both, and no such range is 0.05 eV wide. Within that stretch it comes nearest at 4.60 eV, where ε is 0.59 + 7.1i across c and −0.44 + 7.1i along c."]}, "run_times": {"this_property": ["r²SCAN single point with independent-particle optics (10 atoms, 256 k-points, 128-point k-mesh for the optics, 168 bands, k·p interpolation between the k-points): 1.7 min on 4 vCPUs (AMD EPYC)."]}}